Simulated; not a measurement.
{"formula": "MgCO3", "space_group": "R-3c", "property": "the electronic and static permittivities, Born charges and optical vibrations at Γ", "method": {"name": "the dielectric response, starting from the crystal as relaxed in HSE06+D3", "program": "our DFT code", "run_in": "HSE06+D3", "as_run": ["Our DFT code calculated the response to a field and the vibrations at Γ by perturbation theory in HSE06+D3, for the relaxed crystal."], "by_quantity": ["birefringence: HSE06+D3, of the electrons alone, at long wavelengths; in size", "refractive index: HSE06+D3, of the electrons alone, at long wavelengths"], "in_general": "Perturbation theory gives the electronic permittivity and, except in most magnets, the Born charges. Where it can't take the ground state's functional, another stands in. Harmonic vibrations give the ions' part. Against measurements, r²SCAN's electronic permittivity was typically 5% off (HSE06's 2%), at worst 31% high or 66% low, and the top frequency 3%. Across 120 crystals, r²SCAN's static permittivity was typically 4% off below 20, and 21% above. Our DFT code gives the electrons' response and force constants. A repeat uses VASP. Our own scripts take slopes where runs give only forces or Berry phases, impose symmetry and sum rules, find the modes, and apply Gonze and Lee's formulas."}, "notes": ["Our DFT code calculated the response to a field and the vibrations at Γ by perturbation theory in HSE06+D3, for the relaxed crystal."], "values": {"electronic_permittivity": 2.63, "static_permittivity": 6.5, "refractive_index": 1.621, "birefringence": 0.172, "lowest_optical_vibration_at_Γ_in_cm⁻¹": 220, "highest_vibration_at_Γ_without_the_longitudinal_shift_in_cm⁻¹": 1509, "highest_vibration_at_Γ_with_the_longitudinal_shift_in_cm⁻¹": 1661}, "structure": {"cell": {"a": 4.609, "c": 14.887}, "sites": [["Mg", "6b", 0, 0, 0], ["C", "6a", 0, 0, 0.25], ["O", "18e", 0.277, 0, 0.25]], "relaxed_in": "HSE06+D3", "starting_structure": "a measured one from the Crystallography Open Database"}, "notes_on_the_results": {"notes": ["Electronic permittivity ε∞, with the ions held: 2.81 in the plane of a and b and 2.26 along c, with a mean of 2.63. Well below the gap and above the vibrations, the mean gives a refractive index of 1.621, and the birefringence is 0.172, with the lower index for a field along c.", "Born charges in e, as means over directions: Mg +2.22, C +2.28 (principal values +0.59, +3.12 and +3.12), O −1.50 (principal values −2.42, −1.24 and −0.85).", "Static permittivity, with the ions free and the cell held: 6.99 in the plane of a and b and 5.48 along c, with a mean of 6.48. Of the 3.86 that the ions add to the mean, 1.52 comes from the vibration at 372 cm⁻¹ (kinetic energy 57% Mg and 38% O), 0.68 from that at 237 cm⁻¹ (64% O and 34% Mg) and 0.55 from that at 232 cm⁻¹ (82% O and 17% Mg). The polar vibrations' mean frequency, weighted by what each adds and taken over inverse squares, is 316 cm⁻¹.", "Optical vibrations at Γ, without the longitudinal shift, run from 220 to 1509 cm⁻¹, and number 27. The lowest one's kinetic energy is 82% O and 18% C, and the highest one's 74% C and 26% O. With the field that a long polar wave brings, the highest frequency in any direction is 1661 cm⁻¹."]}, "run_times": {"this_calculation": ["Our DFT code, HSE06+D3 DFPT Γ-point phonons with their ground state (10 atoms, 100 k-points): 3.5 min on 16 vCPUs (AMD EPYC).", "Our DFT code, HSE06 single point (10 atoms, 25 k-points): 9 s on 16 vCPUs (AMD EPYC).", "Our DFT code, HSE06 DFPT permittivity and Born charges with their ground state (10 atoms, 25 k-points, 72-point k-mesh for the field's response in a reduced basis, 3×3×3 k-mesh for the exact exchange in that response): 6.0 min on 16 vCPUs (Intel Xeon).", "Together these used 2.6 vCPU-hours."]}}